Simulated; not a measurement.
{"formula": "Sr2LaPaN4", "space_group": "P2/m", "property": "refractive index and optical absorption", "method": {"name": "r²SCAN by independent particles, moved to HSE06's gap, without excitons, local fields, phonons or spin–orbit coupling", "program": "dft", "known_error": "In our tests on 54 crystals with direct gaps over 1.2 eV, it missed the refractive index measured below the gap by 3% on average, while Abbe numbers were about a quarter too high, and absorption near the edge was often only half the measured."}, "notes": ["The onsets share the error of HSE06's gap. In our three tests on gaps that end in an empty f level, HSE06 without spin–orbit coupling lay 0 to 1.1 eV above the measured optical gap.", "The remaining notes are on the crystal's structure and ground state.", "Few compounds of Pa have been made, so a missing competing phase is likelier than usual.", "With spin–orbit coupling a gap in r²SCAN is usually too narrow, so it needn't be nearer the real one than the gap without."], "caution": "Some of these results are doubtful; see the notes after them.", "values": {"refractive_index_at_long_wavelengths": 2.55, "electronic_permittivity": 6.48, "refractive_index_at_589_nm": 2.88, "refractive_index_at_589_nm_by_polarisation": {"nearly perpendicular to the bc plane": 2.73, "along b": 2.94, "at 8° from c": 2.97}, "birefringence_at_long_wavelengths": 0.173, "birefringence_at_589_nm": 0.234, "abbe_number": null, "onset_of_direct_absorption_at_1_per_μm_eV": 2.01, "onset_above_band_gap_eV": 0.31, "onset_of_direct_absorption_at_10_per_μm_eV": 2.65, "direct_absorption_at_589_nm_per_μm": 1.7, "efficiency_of_an_ideal_solar_cell_0.5_μm_thick_by_direct_absorption_percent": 18.8}, "structure": {"cell": {"a": 6.389, "b": 3.69, "c": 6.394, "beta": 109.61}, "sites": [["Sr", "1a", 0, 0, 0], ["Sr", "1f", 0, 0.5, 0.5], ["La", "1e", 0.5, 0.5, 0], ["Pa", "1g", 0.5, 0, 0.5], ["N", "2m", 0.2955, 0, 0.7275], ["N", "2n", 0.2895, 0.5, 0.2798]], "relaxed_in": "r²SCAN", "starting_structure": "a calculated one from the Alexandria database"}, "ground_state": {"method": "r²SCAN", "program": "dft", "energy_above_hull_meV_per_atom": 23, "magnetic_order": "none"}, "notes_on_the_results": {"notes": ["Every transition is moved up by 0.69 eV, which makes the least direct gap 1.70 eV, as in HSE06. That is also its band gap.", "The transition across r²SCAN's least direct gap, at Γ, is weak: its Kane energy 2|p|²/m is 0.02 eV, as a mean over polarisations. No transition at that point up to 3.0 eV higher has a mean Kane energy of 1 eV.", "Direct absorption that is under 1 per μm, but can still matter in a thick piece, begins at the least direct gap of 1.70 eV.", "Some polarisation reaches 1 per μm at 1.96 eV, and at 2.36 eV all of them do, a spread of 0.40 eV. The first polarisation lies along b and the last at 22° from a, 90° apart.", "Up to 9 eV, the mean ε₂, smoothed by 0.1 eV, has peaks of 4.6 at 3.8 eV and 6.2 at 5.7 eV.", "Light of 589 nm lies above the direct gap, so the index there is the real part of a complex one, which we haven't tested and which can change fast with the wavelength. The mean index rises by 0.1817 from 656 to 486 nm, for an Abbe number of 10.4, which doesn't count, since the crystal absorbs at or near those wavelengths.", "Sunlight (AM1.5G) offers 22.3 mA/cm² above the band gap of 1.70 eV, of which a film 500 nm thick on a mirror, with no reflection at its front, absorbs 14.6. With only the radiative loss of a perfect absorber with that gap, a film's efficiency would be 18.8%.", "If p, d or f levels of Pa form a band edge, spin–orbit coupling mixes them, which can brighten a weak or forbidden transition, though not one that parity forbids, and can shrink the spread between polarisations. r²SCAN misplaces the f levels of La and Pa, so the transitions from or to them are unreliable.", "Spin–orbit coupling, which is left out, narrows the least direct gap by 0.20 eV, and may move the onsets by as much. The absorption at 589 nm could then be much stronger.", "The remaining notes are on the crystal's structure and ground state.", "At its size, the gap in r²SCAN is typically 20 to 40% too narrow, by our tests, and can be under half the real one."]}, "run_times": {"this_property": ["HSE06 single point with band energies (8 atoms, 120 k-points, bands at 4 k-points): 65 s on 16 vCPUs (Intel Xeon).", "r²SCAN single point with independent-particle optics (8 atoms, 240 k-points, 120-point k-mesh for the optics, 95 bands, k·p interpolation between the k-points): 55 s on 4 vCPUs (Intel Xeon).", "r²SCAN single point with independent-particle optics (8 atoms, 240 k-points, 1 k-point for the optics, 46 empty bands): 34 s on 4 vCPUs (Intel Xeon).", "Together these used 23 vCPU-minutes."]}}